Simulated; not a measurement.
{"formula": "CePtIn4", "space_group": "Cmcm", "property": "Bader charges", "method": {"name": "r²SCAN, with Bader's analysis of the density", "program": "our DFT code", "known_error": "In our tests on over 100 crystals, our DFT code's and VASP's mean charges of an element differed by 0.01 e in the median, and by about 0.3 e at most, in perchlorates, where our DFT code's match a calculation with all the electrons."}, "notes": ["Sites are numbered by element in the order of the structure's list, and are given only where an element's atoms differ by 0.05 e or more.", "A Bader charge is not an oxidation state: in a salt it's usually smaller, and in an alloy it also counts how the atoms share the space.", "Our own script averages the atoms' charges, and gives any maximum of the density on a bond between two like atoms of a non-metal or metalloid to those atoms.", "Electrons between the atoms, as in an electride, count as an atom's unless the density has a maximum there.", "The values leave out spin–orbit coupling.", "The remaining notes are on the crystal's structure and ground state.", "r²SCAN leaves the 4f electron of trivalent Ce at the Fermi level, which can make an insulator a metal. A partly filled 4f shell has several states in r²SCAN, and a calculation can end in one that is up to 0.1 eV per atom above the lowest.", "r²SCAN can give a metal moments that are too large, or that the real one lacks, and can choose the wrong order."], "values": {"mean_charges_e": {"Ce": 1.4, "Pt": -1.48, "In": 0.02}, "charges_of_unlike_sites_e": {"In1": -0.35, "In2": -0.06, "In3": 0.24}, "mean_basin_volumes_Å3": {"Ce": 23.5, "Pt": 25.2, "In": 23.5}}, "structure": {"cell": {"a": 4.557, "b": 16.957, "c": 7.397}, "sites": [["Ce", "4c", 0, 0.3794, 0.25], ["Pt", "4c", 0, 0.7243, 0.25], ["In", "4a", 0, 0, 0], ["In", "4c", 0, 0.5674, 0.25], ["In", "8f", 0, 0.1834, 0.0479]], "relaxed_in": "r²SCAN", "starting_structure": "a calculated one from the Open Quantum Materials Database"}, "ground_state": {"method": "r²SCAN", "program": "our DFT code", "energy_above_hull_meV_per_atom": 2, "magnetic_order": "antiferromagnetic"}, "run_times": {"this_property": ["Our DFT code, r²SCAN single point with Bader charges, with its SCF unconverged (24 atoms, 180 k-points, spin-polarised): 18 min on 16 vCPUs (AMD EPYC).", "Our DFT code, r²SCAN single point with Bader charges (24 atoms, 180 k-points, spin-polarised): 49 min on 32 vCPUs (AMD EPYC).", "Together these used 31 vCPU-hours."]}}